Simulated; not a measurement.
{"formula": "LaVB4", "space_group": "P6/mmm", "property": "optical response and colour of a metal", "method": {"name": "r²SCAN", "program": "dft", "known_error": "In our tests on 21 metals, its reflectance near 633 nm missed the measured one by 4 percentage points in the median, but by 19 to 28 in copper, TiN and AuAl₂, and in an earlier test by 38 in VN."}, "notes": ["The spectrum is that of independent particles, without local fields or spin–orbit coupling. The free electrons' damping isn't calculated, but taken as 0.1 eV. The transitions between bands are smeared by 0.1 eV, and their lifetimes, which would smooth peaks and dips, are left out.", "A reflectance is a flat surface's at normal incidence, and the colour is that of its mirror reflection in daylight. They and ε are means over polarisations. The film is free-standing and has that mean ε, and the sunlight is AM1.5G. The sphere is far smaller than the wavelength, and a value for a range is a mean over photon energy.", "r²SCAN misplaces the f levels of La, so the transitions from or to them are unreliable.", "The lowest plasmon is taken as the first energy at which ε₁ rises through zero with an ε₂ under 2, or under 5 if that zero is sharp. The strongest peak of energy loss can lie far higher. Over 8 eV ε₁ often grazes zero, so the plasmon can be many eV wide, and another zero could have counted. Its energy hasn't been tested against measurement."], "structure": {"cell": {"a": 3.08, "c": 7.611}, "sites": [["La", "1a", 0, 0, 0], ["V", "1b", 0, 0, 0.5], ["B", "4h", "1/3", "2/3", 0.3024]], "relaxed_in": "r²SCAN", "starting_structure": "a calculated one from the Open Quantum Materials Database"}, "values": {"unscreened_plasma_energy_of_free_electrons_eV": 3.99, "least_unscreened_plasma_energy_over_polarisations_eV": 2.62, "polarisation_of_plasmon_and_onset": "across c", "lowest_plasmon_eV": 21.85, "interband_onset_eV": null, "reflectance_percent": {"450 nm": 55, "550 nm": 64, "633 nm": 62, "650 nm": 61}, "permittivity_at_633_nm": {"ε1": -1.3, "ε2": 36}, "interband_ε2": {"0.5 eV": 37, "0.75 eV": 40, "1 eV": 41, "1.25 eV": 36, "1.5 eV": 32, "2 eV": 35, "3 eV": 13, "5 eV": 10}, "plasmonic_quality_−ε1/ε2_at_633_nm": 0.03, "colour_CIELAB": {"L*": 83, "a*": -2, "b*": 8, "C*": 8}, "sunlight_absorbed_by_an_opaque_piece_percent": 41, "daylight_through_a_10_nm_film_percent": 17, "width_of_hyperbolic_range_eV": 0.0, "absorption_of_a_small_sphere_in_water_um2_per_um3": {"400 to 700 nm": 13, "700 to 1350 nm": 3.7}, "mean_interband_ε2_from_800_to_2500_nm": 37}, "ground_state": {"method": "r²SCAN", "program": "dft", "energy_above_hull_meV_per_atom": 149, "magnetic_order": "none"}, "notes_on_the_results": {"notes": ["The free electrons' plasma energy is 3.99 eV (4.5 across c and 2.6 along c). The plasmon is given for light polarised across c, where the crystal conducts best. That polarisation's ε₁ first rises through zero at 0.67 eV, but with an ε₂ of 53 that is too damped to count as a plasmon. The lowest zero that is sharp, or has little loss, is the plasmon at 21.85 eV.", "Up to 8 eV, the mean ε₂ of the transitions between bands has local peaks of 13 at 5.4 eV and 9.1 at 6.5 eV. For light polarised across c, the ε₂ of the transitions between bands is already over 1 at 0.3 eV, the lowest energy that is looked at, so no onset is given. A clear window, in which it stays under 1 just above the plasmon, is looked for only where the plasmon lies under 5 eV.", "At 633 nm, by axis, ε is −6.9 + 43i across c and 10 + 22i along c. Depending on the polarisation, it reflects 68% across c and 51% along c, a contrast of 17 points.", "Between 0.5 and 5 eV, a small sphere of it in water absorbs with its most prominent peak at 4.52 eV, where its cross-section for each volume is 54 μm² per μm³ and ε is −2.1 + 6.7i for the polarisation that absorbs most. The sphere's plasmon needs ε₁ near −3.5 and a small ε₂.", "From 1.85 eV to 4.73 eV, ε₁ is negative for one polarisation and positive for another, and that is the widest of several such stretches. But to count as hyperbolic it has to be larger in size than ε₂ in both, and no such range is 0.05 eV wide. Within that stretch it comes nearest at 4.32 eV, where ε is −4.2 + 8.2i across c and 6.4 + 9.8i along c.", "The remaining notes are on the crystal's structure and ground state.", "Another structure of this formula, one built by analogy with a form of GdVB₄, in space group Pbam, lies 22 meV per atom below the crystal."]}, "run_times": {"this_property": ["r²SCAN single point with independent-particle optics (6 atoms, 1,176 k-points, 58 bands, k·p interpolation between the k-points): 36 s on 4 vCPUs (Intel Xeon)."]}}